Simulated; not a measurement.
{"formula": "NbPdCu", "space_group": "I4mm", "property": "relaxed structure and formation energy", "method": {"name": "r²SCAN", "program": "dft", "known_error": "On alloys and other crystals with few anions or none in our tests, it missed measured formation enthalpies by 0.05 eV per atom and volumes by 1.5% on average. Its competing phases and elements may have used any of our builds. Put on one zero, their energies agreed within 0.13 meV per atom in nine of ten, but about one magnetic run in fifty ended in another state."}, "notes": ["A learned potential took the relaxation's first steps, and DFT finished it. No distortion of lower symmetry was looked for, except any that an order of spins or orbitals brings, so the crystal may be unstable against one.", "The hull is built from a list of measured and predicted phases of these elements, in the same method. Most of those were relaxed by a learned potential and then loosely by DFT, which in a few left the potential's cell as it was.", "In our tests the cohesive energies of 22 transition metals missed by 0.4 eV per atom on average, and a compound carries its elements' errors in proportion.", "The states at the Fermi level are averaged over about 0.1 eV.", "The formation energy is relative to bcc Nb, fcc Pd (ferromagnetic in r²SCAN, unlike the real metal; the moments lower that metal by about 10 meV per Pd atom) and fcc Cu.", "Our list of phases has no other structure of this formula, so none was compared."], "values": {"formation_energy_eV_per_atom": -0.134, "energy_above_hull_meV_per_atom": 94, "cohesive_energy_eV_per_atom": 4.94, "band_gap_eV": 0.0, "states_at_fermi_level_per_eV_per_atom": 0.75, "unenhanced_sommerfeld_coefficient_mJ_per_K2_per_mol_of_atoms": 1.77, "density_g_per_cm3": 9.9, "volume_Å3_per_atom": 14.7, "magnetic_order": "none", "dimensions_of_bonding": 3, "is_polar": true, "nearest_neighbours_Å": {"Pd–Cu": 2.63, "Nb–Cu": 2.74}, "neighbours": {"Nb": "4 Cu at 2.74 Å, 4 Nb at 2.78 Å and 4 Pd at 2.83 Å [cuboctahedron]", "Pd": "4 Cu at 2.63 Å, 4 Pd at 2.78 Å and 4 Nb at 2.83 Å [cuboctahedron]", "Cu": "4 Pd at 2.63 Å, 4 Nb at 2.74 Å and 4 Cu at 2.78 Å [cuboctahedron]"}, "lowest_mixture_of_other_formulas": [{"formula": "NbPd2", "space_group": "Immm", "share_of_atoms": 0.5, "formation_energy_eV_per_atom": -0.436, "structure_is_from": "the Materials Project"}, {"formula": "NbCu2", "space_group": "P6/mmm", "share_of_atoms": 0.5, "formation_energy_eV_per_atom": -0.02, "structure_is_by_analogy": true}], "energy_above_that_mixture_meV_per_atom": 94}, "structure": {"cell": {"a": 2.78, "c": 11.415}, "sites": [["Nb", "2a", 0, 0, 0], ["Pd", "2a", 0, 0, 0.3212], ["Cu", "2a", 0, 0, 0.6678]], "relaxed_in": "r²SCAN", "before_relaxation": {"source": "a calculated one from the Alexandria database", "space_group": "I4mm", "cell": {"a": 2.816, "c": 11.469}, "sites": [["Nb", "2a", 0, 0, 0], ["Pd", "2a", 0, 0, 0.3228], ["Cu", "2a", 0, 0, 0.6676]]}}, "notes_on_the_results": {"notes": ["No lower state came from starting with parallel or opposed spins."]}, "run_times": {"relaxation_and_ground_state": ["The learned potential PET-MAD, first guess at the structure, which DFT may not use (3 atoms): 8 s on 4 vCPUs (AMD EPYC).", "r²SCAN single point, 14 runs: from 8 s (3 atoms, 675 k-points, light settings) to 38 s (6 atoms, 400 k-points, spin-polarised, light settings) on 4 vCPUs (Intel Xeon), summing to 4.5 min.", "r²SCAN relaxation (3 atoms, 1,125 k-points, 6 steps): 20 s on 4 vCPUs (Intel Xeon).", "r²SCAN relaxation (3 atoms, 4,608 k-points, 5 steps): 8 s on 16 vCPUs (AMD EPYC).", "r²SCAN single point with band energies (3 atoms, 1,125 k-points, bands at 387 k-points): 20 s on 4 vCPUs (Intel Xeon).", "Together these used 23 vCPU-minutes."]}}